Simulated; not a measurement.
{"formula": "Rb2KH3", "space_group": "Immm", "property": "relaxed structure and formation energy", "method": {"name": "r²SCAN+rVV10", "program": "dft"}, "notes": ["A learned potential took the relaxation's first steps, and DFT finished it. No distortion of lower symmetry was looked for, except any that an order of spins or orbitals brings, so the crystal may be unstable against one.", "The hull is built from a list of measured and predicted phases of these elements, in the same method. Most of those were relaxed by a learned potential and then loosely by DFT, which in a few left the potential's cell as it was.", "The formation energy leaves out zero-point energy, which matters with so much hydrogen.", "A label such as H1 counts that element's sites, in the structure's order.", "The formation energy is relative to bcc Rb, bcc K and H₂ molecules.", "Our list of phases has no other structure of this formula, so none was compared.", "The gap in r²SCAN+rVV10 is typically 20 to 30% too narrow, by our tests."], "structure": {"cell": {"a": 4.117, "b": 5.854, "c": 12.408}, "sites": [["Rb", "4i", 0, 0, 0.3333], ["K", "2a", 0, 0, 0], ["H", "2d", 0.5, 0, 0.5], ["H", "4j", 0.5, 0, 0.1579]], "relaxed_in": "r²SCAN+rVV10", "before_relaxation": {"source": "a calculated one from the Alexandria database", "space_group": "Immm", "cell": {"a": 4.145, "b": 5.885, "c": 12.481}, "sites": [["Rb", "4i", 0, 0, 0.334], ["K", "2a", 0, 0, 0], ["H", "2d", 0.5, 0, 0.5], ["H", "4j", 0.5, 0, 0.158]]}}, "values": {"formation_energy_eV_per_atom": -0.285, "energy_above_hull_meV_per_atom": 4, "cohesive_energy_eV_per_atom": 1.88, "band_gap_eV": 3.38, "gap_is_direct": true, "least_direct_gap_eV": 3.38, "density_g_per_cm3": 2.37, "volume_Å3_per_atom": 24.92, "magnetic_order": "none", "dimensions_of_bonding": 3, "is_polar": false, "nearest_neighbours_Å": {"K–H": 2.84, "Rb–H": 2.92}, "neighbours": {"Rb": "6 H (2 at 2.92, 2 at 2.93 and 2 at 3.00 Å) [RbH₆ octahedron]", "K": "6 H (4 at 2.84 and 2 at 2.93 Å) [KH₆ octahedron]", "H1": "4 Rb at 2.92 Å and 2 K at 2.93 Å", "H2": "2 K at 2.84 Å and 4 Rb (2 at 2.93 and 2 at 3.00 Å)"}, "lowest_mixture_of_other_formulas": [{"formula": "RbH", "space_group": "Fm-3m", "share_of_atoms": 0.667, "formation_energy_eV_per_atom": -0.279, "structure_is_from": "the Materials Project"}, {"formula": "KH", "space_group": "Fm-3m", "share_of_atoms": 0.333, "formation_energy_eV_per_atom": -0.309, "structure_is_from": "the Materials Project"}], "energy_above_that_mixture_meV_per_atom": 4}, "notes_on_the_results": {"notes": ["The relaxed crystal is itself among the listed phases, one from Alexandria.", "No moments survive from a start with parallel spins.", "The band gap is direct, at the zone-boundary point k = (0.5, 0.5, 0). The valence bands are as high at the zone-boundary point k = (0, 0.5, 0.5), to within 0.01 eV. Here k is in the reciprocal axes of the conventional cell."], "on_the_method": {"known_error": "On compounds with a large volume per atom in our tests, it missed measured formation enthalpies by 0.06 eV per atom and volumes by 1.7% on average. Its competing phases and elements may have used any of our builds. Put on one zero, their energies agreed within 0.13 meV per atom in nine of ten, but about one magnetic run in fifty ended in another state."}}, "run_times": {"relaxation_and_ground_state": ["The learned potential PET-MAD, first guess at the structure, which DFT may not use (6 atoms): 9 s on 4 vCPUs (AMD EPYC).", "r²SCAN+rVV10 single point, 2 runs (6 atoms): 7 s (243 k-points) and 8 s (64 k-points, spin-polarised) on 4 vCPUs (Intel Xeon).", "r²SCAN+rVV10 relaxation (6 atoms, 64 k-points, 5 steps): 10 s on 4 vCPUs (Intel Xeon).", "r²SCAN+rVV10 single point with band energies, 3 runs (6 atoms, 64 k-points): from 5 s (bands at 13 k-points) to 10 s (bands at 93 k-points) on 4 vCPUs (Intel Xeon), summing to 22 s.", "Together these used 3.7 vCPU-minutes."]}}